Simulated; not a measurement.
{"formula": "Ca2Cu3ZnAs4", "space_group": "P-4m2", "property": "plasma frequency and Fermi velocity", "method": {"name": "r²SCAN", "program": "The DFT code and BoltzTraP2 26.3.1", "known_error": "In our tests on 28 metals, its plasma frequencies missed the measured ones by 13% in the median and were mostly too high, most of all in the magnets Fe and FeSn, at 1.7 and 2.6 times the measured."}, "notes": ["BoltzTraP2 interpolated the bands from 1887 irreducible k-points. The sums over the Fermi surface are at 300 K, without spin–orbit coupling. The plasma frequency is Drude's, unscreened. All electrons are taken to have one mean free path λ, which isn't calculated. Correlations that make electrons heavier are left out."], "values": {"plasma_frequency_eV": 4.63, "rms_fermi_velocity_1e5_m_per_s": 10.9, "resistivity_times_mean_free_path_1e-16_ohm_m2": 27.3, "lowest_plasma_frequency_eV": 0.77, "highest_plasma_frequency_eV": 5.64, "resistivity_times_mean_free_path_along_best_axis_1e-16_ohm_m2": 18.8, "resistivity_times_mean_free_path_along_worst_axis_1e-16_ohm_m2": 327}, "structure": {"cell": {"a": 4.22, "c": 10.185}, "sites": [["Ca", "2g", 0, 0.5, 0.2593], ["Cu", "1a", 0, 0, 0], ["Cu", "2g", 0, 0.5, 0.6268], ["Zn", "1b", 0.5, 0.5, 0], ["As", "1c", 0.5, 0.5, 0.5], ["As", "1d", 0, 0, 0.5], ["As", "2g", 0, 0.5, 0.8595]], "relaxed_in": "r²SCAN", "starting_structure": "a calculated one from the Alexandria database"}, "ground_state": {"method": "r²SCAN", "program": "dft", "energy_above_hull_meV_per_atom": 55, "magnetic_order": "none"}, "notes_on_the_results": {"notes": ["The plasma frequency is 5.64 eV in the ab plane and 0.77 along c, with a root mean square of 4.63. On their own k-mesh, these sums have 0.13 states per eV and atom at the Fermi level.", "The resistivity times λ is 18.8 × 10⁻¹⁶ Ω m² in the ab plane and 327 along c, with a harmonic mean of 27.3."]}, "run_times": {"this_property": ["r²SCAN single point with band energies (10 atoms, 256 k-points, bands at 50 k-points): 26 s on 4 vCPUs (AMD EPYC).", "r²SCAN single point with band energies, 9 runs (10 atoms, 256 k-points): from 16 s (bands at 126 k-points) to 37 s (bands at 943 k-points) on 16 vCPUs (AMD EPYC), summing to 4.3 min.", "BoltzTraP2, band interpolation and Boltzmann transport, 5 runs (10 atoms, 5 bands): from 5 s (50 irreducible k-points) to 24 s (1,887 irreducible k-points) on 4 vCPUs (Intel Xeon), summing to 48 s.", "Together these used 74 vCPU-minutes."]}}